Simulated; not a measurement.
{"formula": "SrRh2Sn2", "space_group": "I4/mmm", "property": "orbital make-up of the electronic states", "method": {"name": "r²SCAN, with Löwdin's projections of the states", "program": "our DFT code", "known_error": "In our tests on 61 crystals, our DFT code and VASP agreed within 0.05 eV on a centre and 1 point on a share nine times in ten, but another choice of orbitals often changes a share by 10 to 60% of itself, and typically moves a centre by 0.1 eV, or by 0.3 for an early metal's d and 0.7 for a metal's p."}, "notes": ["Our DFT code projects the states on free atoms' orbitals, made orthogonal by Löwdin's method, and our own script averages over energy, so counts and shares are approximate.", "A shell's centre is the mean energy of the middle 80% of its filled states, over all its element's atoms, and its marks are the means around their 10% and 90% points. Its count includes its share of the bonds, so a formally empty shell has one too.", "Energies are from the Fermi level, and states are counted down to −12 eV, or −17 for Sn 5s and Sn 5p. A shell may have gaps between its marks, so its centre is a mean and needn't be a level. Weight in a distant band can pull a mark far out, and the centre too.", "Densities of states are of both spins, and are converged to about 5%, except beside narrow peaks and in dips. Those at the Fermi level are averaged over about 0.1 eV, so beside a steep edge they take in its tail.", "The rest of the states lies in shells that aren't named, such as most elements' outer s, or in no orbital, as between the atoms. Most metals' empty p shells aren't projected on, so their neighbours' counts and shares take in part of that weight.", "The empty d shell of Sr is projected on for the shares, and not for the counts.", "The d shell of Sr is wide enough to take in part of the neighbours' states, so its weight at the Fermi level can be too high.", "These states are calculated without spin–orbit coupling, which would split Sn 5p."], "values": {"filled_shells": {"Rh 4d": {"electrons_per_atom": 8.5, "centre_eV": -2.51, "lower_mark_eV": -4.1, "upper_mark_eV": -1.3}, "Sn 5s": {"electrons_per_atom": 1.5, "centre_eV": -7.88, "lower_mark_eV": -9.1, "upper_mark_eV": -3.3}, "Sn 5p": {"electrons_per_atom": 2.9, "centre_eV": -3.06, "lower_mark_eV": -5.0, "upper_mark_eV": -0.8}}, "states_at_the_fermi_level_per_eV_per_atom": 0.33, "mean_states_per_eV_per_atom_in_ranges_from_the_fermi_level": {"−1.5 to 0 eV": 0.49, "−0.3 to 0 eV": 0.3, "0 to 0.3 eV": 0.48, "0 to 1.5 eV": 0.56}, "shares_at_the_fermi_level_percent": {"Rh 4d": 42, "Sn 5p": 31, "Sr 4d": 15, "Sn 5s": 4, "the rest": 9}, "states_at_the_fermi_level_per_eV_per_atom_of_its_element": {"Sr 4d": 0.25, "Rh 4d": 0.34, "Sn 5s": 0.032, "Sn 5p": 0.25}}, "structure": {"cell": {"a": 4.434, "c": 11.542}, "sites": [["Sr", "2a", 0, 0, 0], ["Rh", "4d", 0, 0.5, 0.25], ["Sn", "4e", 0, 0, 0.3677]], "relaxed_in": "r²SCAN", "starting_structure": "a calculated one from the Open Quantum Materials Database"}, "ground_state": {"method": "r²SCAN", "program": "our DFT code", "energy_above_hull_meV_per_atom": 7, "magnetic_order": "none"}, "notes_on_the_results": {"notes": ["Within 1.5 eV of the Fermi level the density of states, per eV and atom and averaged over about 0.1 eV, is highest (1.39) at the lower end of that range. Within 1.5 eV of the Fermi level it is lowest (0.30) at −0.15 eV.", "The remaining notes are on the crystal's structure and ground state.", "The crystal lies 7 meV per atom above another structure of this formula, one from OQMD in space group P4/nmm."]}, "run_times": {"this_property": ["Our DFT code, r²SCAN single point with density of states, 2 runs (5 atoms, 9×9×9 k-mesh, 16×16×16 k-mesh for the density of states): 47 to 49 s each on 4 vCPUs (Intel Xeon).", "Of these, the runs added for the analysis of the shells (methods run: r²SCAN) used 3.1 vCPU-minutes.", "Of these, the runs added for the analysis of the Fermi level (methods run: r²SCAN) used 3.3 vCPU-minutes.", "A calculation may also rest on runs that weren't added for it."]}}